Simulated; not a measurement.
{"formula": "LaCuAl3", "space_group": "I4mm", "property": "electric field gradients and quadrupole couplings", "method": {"name": "r²SCAN", "program": "dft", "known_error": "In our tests on 74 crystals, 83 quadrupole couplings of various elements lay typically 10% from the measured ones, and within 25% four times in five, though small ones can be far off."}, "notes": ["The gradients are for atoms at rest. Vzz is the tensor's principal value of largest size. A coupling is the size of eQVzz/h, for the isotope's tabulated quadrupole moment Q (Stone, IAEA, INDC(NDS)-0833, 2021). A site's number counts its element's sites in the structure's order."], "caution": "Some of these results are doubtful; see the notes after them.", "values": {"sites": {"La": {"Vzz_1e21_V_per_m2": 6.11, "asymmetry": 0.0, "isotope": "139La", "quadrupole_coupling_size_MHz": 30.4, "highest_NQR_line_MHz": 6.52}, "Cu": {"Vzz_1e21_V_per_m2": 0.47, "asymmetry": 0.0, "Vzz_axis": "along c (towards a neighbouring Al)", "isotope": "63Cu", "quadrupole_coupling_size_MHz": 2.51, "highest_NQR_line_MHz": 1.25}, "Al1": {"Vzz_1e21_V_per_m2": -0.28, "asymmetry": 0.0, "isotope": "27Al", "quadrupole_coupling_size_MHz": 0.999, "highest_NQR_line_MHz": 0.3}, "Al2": {"Vzz_1e21_V_per_m2": 1.79, "asymmetry": 0.81, "isotope": "27Al", "quadrupole_coupling_size_MHz": 6.35, "highest_NQR_line_MHz": 1.74}}}, "structure": {"cell": {"a": 4.28, "c": 10.696}, "sites": [["La", "2a", 0, 0, 0], ["Cu", "2a", 0, 0, 0.3659], ["Al", "2a", 0, 0, 0.5937], ["Al", "4b", 0, 0.5, 0.2499]], "relaxed_in": "r²SCAN", "starting_structure": "a calculated one from the Materials Project"}, "ground_state": {"method": "r²SCAN", "program": "dft", "energy_above_hull_meV_per_atom": 0, "magnetic_order": "none"}, "notes_on_the_results": {"notes": ["By Löwdin's projections, Cu's d orbitals hold 9.69 electrons, and dxy + dx²−y² − (dxz + dyz)/2 − dz² is 0.00, with z along the axis of Vzz. These counts move charge from anions to cations, so they compare only between sites with like neighbours, and to about 0.03 electron. A positive imbalance makes Vzz more positive, but uneven p orbitals, which aren't counted, often outweigh it.", "At La, Al1 and Al2, a coarser mesh of k-points may change the gradient by up to a quarter, or by 0.04 × 10²¹ V/m² where it is small.", "Where the asymmetry is near 1, Vzz's sign and axis say little."]}, "run_times": {"this_property": ["r²SCAN single point with electric field gradients, 2 runs (5 atoms): 27 s (1,944 k-points) and 28 s (4,000 k-points) on 4 vCPUs (Intel Xeon).", "r²SCAN single point (5 atoms, 864 k-points): 12 s on 4 vCPUs (Intel Xeon).", "Together these used 4.5 vCPU-minutes."]}}